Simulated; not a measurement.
{"formula": "La8CoCu2", "space_group": "C2/m", "property": "relaxed structure and formation energy", "method": {"name": "r²SCAN", "program": "dft", "known_error": "On magnetic metals in our tests, it missed measured formation enthalpies by 0.08 eV per atom and volumes by 2% on average. Its competing phases and elements may have used any of our builds. Put on one zero, their energies agreed within 0.13 meV per atom in nine of ten, but about one magnetic run in fifty ended in another state."}, "notes": ["The hull is built from a list of measured and predicted phases of these elements, in the same method. Most of those were relaxed by a learned potential and then loosely by DFT, which in a few left the potential's cell as it was.", "In our tests the cohesive energies of 22 transition metals missed by 0.4 eV per atom on average, and a compound carries its elements' errors in proportion.", "The states at the Fermi level are averaged over about 0.1 eV.", "A label such as La1 counts that element's sites, in the structure's order.", "The formation energy is relative to double hcp La, ferromagnetic fcc Co (lower in r²SCAN than its usual form) and fcc Cu.", "Our list of phases has no other structure of this formula, so none was compared.", "r²SCAN puts the magnetic metals Cr, Fe and Co too low in energy beside many of their compounds, so one that has been made can seem unstable, most of all where that element is among its competing phases. In our tests, the formation energies of CoSb, Co₂P, Zr₂Co, HfCo₂, FeGe, FeSi and Cr₃Si lay about 0.1 to 0.2 eV per atom above measured ones, but those of Pt's alloys with Cr or Fe (CrPt₃, FePt, FePt₃ and Fe₃Pt) lay about as far below.", "r²SCAN can give a metal moments that are too large, or that the real one lacks, and can choose the wrong order."], "structure": {"cell": {"a": 18.692, "b": 5.212, "c": 6.971, "beta": 107.68}, "sites": [["La", "4i", 0.0885, 0, 0.4594], ["La", "4i", 0.1709, 0, 0.9968], ["La", "4i", 0.3028, 0, 0.6575], ["La", "4i", 0.4727, 0, 0.1987], ["Co", "2a", 0, 0, 0], ["Cu", "4i", 0.3244, 0, 0.2622]], "relaxed_in": "r²SCAN", "before_relaxation": {"source": "a guess, made by putting other elements into a known structure and scaling its cell", "space_group": "C2/m", "cell": {"a": 17.835, "b": 5.365, "c": 7.056, "beta": 108.84}, "sites": [["La", "4i", 0.0929, 0, 0.4371], ["La", "4i", 0.1647, 0, 0.9703], ["La", "4i", 0.3033, 0, 0.6932], ["La", "4i", 0.4707, 0, 0.2071], ["Co", "2a", 0, 0, 0], ["Cu", "4i", 0.3179, 0, 0.2925]]}}, "values": {"formation_energy_eV_per_atom": -0.041, "energy_above_hull_meV_per_atom": 45, "cohesive_energy_eV_per_atom": 4.04, "band_gap_eV": 0.0, "states_at_fermi_level_per_eV_per_atom": 0.97, "unenhanced_sommerfeld_coefficient_mJ_per_K2_per_mol_of_atoms": 2.28, "density_g_per_cm3": 6.66, "volume_Å3_per_atom": 29.41, "magnetic_order": "antiferromagnetic", "kind_of_order_is_decided_in_this_method": true, "net_moment_μB_per_formula_unit": 0.0, "dimensions_of_bonding": 3, "is_polar": false, "nearest_neighbours_Å": {"La–Cu": 2.9, "La–Co": 3.07}, "neighbours": {"La1": "1 Co at 3.13 Å, 2 Cu at 3.36 Å and 10 La at 3.52 to 3.97 Å", "La2": "3 Cu (1 at 2.90 and 2 at 3.19 Å), 1 Co at 3.20 Å and 9 La at 3.48 to 3.97 Å", "La3": "3 Cu (1 at 2.90 and 2 at 3.68 Å) and 9 La at 3.48 to 4.01 Å", "La4": "1 Cu at 2.94 Å, 2 Co at 3.07 Å and 10 La at 3.23 to 4.13 Å", "Co": "8 La (4 at 3.07, 2 at 3.13 and 2 at 3.20 Å) [cube]", "Cu": "9 La at 2.90 to 3.68 Å"}, "lowest_mixture_of_other_formulas": [{"formula": "La2Cu", "space_group": "Pnma", "share_of_atoms": 0.545, "formation_energy_eV_per_atom": -0.115, "structure_is_by_analogy": true}, {"formula": "La4Co", "space_group": "I4_1/amd", "share_of_atoms": 0.455, "formation_energy_eV_per_atom": -0.05, "structure_is_from": "Alexandria"}], "energy_above_that_mixture_meV_per_atom": 45}, "notes_on_the_results": {"notes": ["DFT reaches this structure both by itself and after a learned potential has taken the relaxation's first steps. No distortion of lower symmetry was looked for, except any that an order of spins or orbitals brings, so the crystal may be unstable against one."]}, "run_times": {"relaxation_and_ground_state": ["The learned potential PET-OMat, first guess at the structure, which DFT may not use (11 atoms): 10 s on 4 vCPUs (AMD EPYC).", "r²SCAN single point, 3 runs (11 atoms): from 23 s (135 k-points, light settings) to 47 s (36 k-points, spin-polarised) on 4 vCPUs (AMD EPYC), summing to 1.8 min.", "r²SCAN single point, 13 runs (spin-polarised): from 21 s (11 atoms, 135 k-points, light settings) to 2.4 min (44 atoms, 32 k-points, light settings) on 16 vCPUs (AMD EPYC), summing to 12 min.", "r²SCAN relaxation, 3 runs (spin-polarised): from 44 s (11 atoms, 48 k-points, 8 steps) to 1.9 min (22 atoms, 72 k-points, 6 steps) on 16 vCPUs (AMD EPYC), summing to 4.2 min.", "r²SCAN single point with band energies (22 atoms, 168 k-points, bands at 135 k-points, spin-polarised): 3.9 min on 16 vCPUs (AMD EPYC).", "Together these used 5.5 vCPU-hours."]}}